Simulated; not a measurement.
{"series": "GaN with 12 Sc on cation sites, in a cell of 48 formula units, stress-free", "what_changes": "the dopants' arrangement", "about": "These values are gathered from the members' own records, and the series may have further members that aren't given here. A pair of members is compared in the methods that have both. The methods disagree on it if two put it in opposite orders, each by more than any stated margin, and it's otherwise too close to tell if one is within that margin. Signs are counted likewise. A percentage is null where the mean size is within the margin. Agreement between methods doesn't show that they're right.", "quantities": [{"quantity": "the rock salt phase's energy over the wurtzite phase's, in meV per formula unit", "methods_and_checks": ["DFT, from structures that the learned potential PET-MAD proposed. Each semilocal functional has its own relaxations, and any other method is a single point on those of r²SCAN+rVV10. Rock salt's cations are always quasi-random. The nearest checks against measurements follow, for r²SCAN+rVV10. The dopant's share past which rock salt is lower than wurtzite, against where it first appears in films: 33% off on 4 values (mark 25%). This missed our marks. It's 49% against 35 to 40% in AlScN, 37% against 58% in ZnMgO, and 19% against 30% in AlCrN."], "members": [{"member": "in quasi-random arrangement 1", "r²SCAN+rVV10": 472.4, "r²SCAN": 528.8, "PBEsol": 446.8, "LDA": 443.6, "HSE06": 536.8}, {"member": "in quasi-random arrangement 2", "r²SCAN+rVV10": 479.1, "r²SCAN": 535.4, "PBEsol": 453.4, "LDA": 450.8, "HSE06": 542.6}, {"member": "in quasi-random arrangement 3", "r²SCAN+rVV10": 467.0, "r²SCAN": 523.5, "PBEsol": 442.9, "LDA": 439.7, "HSE06": 531.5}, {"member": "in quasi-random arrangement 4", "r²SCAN+rVV10": 470.5, "r²SCAN": 527.1, "PBEsol": 445.7, "LDA": 442.2, "HSE06": 535.2}, {"member": "filling adjacent basal planes in turn", "r²SCAN+rVV10": 436.0, "r²SCAN": 493.4, "PBEsol": 419.8, "LDA": 415.8, "HSE06": 502.0}, {"member": "confined to every second basal plane", "r²SCAN+rVV10": 455.5, "r²SCAN": 512.4, "PBEsol": 433.3, "LDA": 429.3, "HSE06": 520.8}, {"member": "filling whole columns along c", "r²SCAN+rVV10": 481.6, "r²SCAN": 538.0, "PBEsol": 455.4, "LDA": 452.6, "HSE06": 545.8}], "agreement": {"margin": 2.0, "all methods": {"on_each_member's_sign": {"agree": 7, "disagree": 0}, "on_each_pair's_order": {"agree": 19, "disagree": 0, "too_close_to_tell": 2}}, "r²SCAN against r²SCAN+rVV10": {"on_each_member's_sign": {"agree": 7, "disagree": 0}, "on_each_pair's_order": {"agree": 20, "disagree": 0, "too_close_to_tell": 1}, "mean_difference": 56.6, "mean_absolute_difference_as_percent_of_the_mean_size": 12.2, "mean_absolute_difference_in_changes_between_members_as_percent_of_their_mean_size": 2.4}, "PBEsol against r²SCAN+rVV10": {"on_each_member's_sign": {"agree": 7, "disagree": 0}, "on_each_pair's_order": {"agree": 19, "disagree": 0, "too_close_to_tell": 2}, "mean_difference": -23.5, "mean_absolute_difference_as_percent_of_the_mean_size": 5.1, "mean_absolute_difference_in_changes_between_members_as_percent_of_their_mean_size": 20.3}, "LDA against r²SCAN+rVV10": {"on_each_member's_sign": {"agree": 7, "disagree": 0}, "on_each_pair's_order": {"agree": 19, "disagree": 0, "too_close_to_tell": 2}, "mean_difference": -26.9, "mean_absolute_difference_as_percent_of_the_mean_size": 5.8, "mean_absolute_difference_in_changes_between_members_as_percent_of_their_mean_size": 17.2}, "HSE06 against r²SCAN+rVV10": {"on_each_member's_sign": {"agree": 7, "disagree": 0}, "on_each_pair's_order": {"agree": 20, "disagree": 0, "too_close_to_tell": 1}, "mean_difference": 64.7, "mean_absolute_difference_as_percent_of_the_mean_size": 13.9, "mean_absolute_difference_in_changes_between_members_as_percent_of_their_mean_size": 5.3}}}, {"quantity": "the wurtzite phase's gap, in eV", "methods_and_checks": ["DFT, from structures that the learned potential PET-MAD proposed. Each semilocal functional has its own relaxations, and any other method is a single point on those of r²SCAN+rVV10. The gap counts a defect's level. The nearest checks against measurements follow. The HSE06 gap, against AlScN, AlBN, AlYN and ZnMgO films: 12% off on 13 values (mark 10%); the changes are 39% off; 7 of 8 go the right way. This missed our marks."], "members": [{"member": "in quasi-random arrangement 1", "r²SCAN+rVV10": 2.83, "r²SCAN": 2.83, "PBEsol": 2.38, "LDA": 2.59, "HSE06": 3.66}, {"member": "in quasi-random arrangement 2", "r²SCAN+rVV10": 2.82, "r²SCAN": 2.82, "PBEsol": 2.37, "LDA": 2.59, "HSE06": 3.65}, {"member": "in quasi-random arrangement 3", "r²SCAN+rVV10": 2.74, "r²SCAN": 2.74, "PBEsol": 2.3, "LDA": 2.51, "HSE06": 3.57}, {"member": "in quasi-random arrangement 4", "r²SCAN+rVV10": 2.85, "r²SCAN": 2.85, "PBEsol": 2.41, "LDA": 2.62, "HSE06": 3.68}, {"member": "filling adjacent basal planes in turn", "r²SCAN+rVV10": 2.57, "r²SCAN": 2.57, "PBEsol": 2.13, "LDA": 2.35, "HSE06": 3.39}, {"member": "confined to every second basal plane", "r²SCAN+rVV10": 2.68, "r²SCAN": 2.68, "PBEsol": 2.24, "LDA": 2.46, "HSE06": 3.52}, {"member": "filling whole columns along c", "r²SCAN+rVV10": 2.85, "r²SCAN": 2.85, "PBEsol": 2.4, "LDA": 2.62, "HSE06": 3.68}], "agreement": {"margin": 0.03, "all methods": {"on_each_member's_sign": {"agree": 7, "disagree": 0}, "on_each_pair's_order": {"agree": 15, "disagree": 0, "too_close_to_tell": 6}}, "r²SCAN against r²SCAN+rVV10": {"on_each_member's_sign": {"agree": 7, "disagree": 0}, "on_each_pair's_order": {"agree": 15, "disagree": 0, "too_close_to_tell": 6}, "mean_difference": 0.0, "mean_absolute_difference_as_percent_of_the_mean_size": 0.0, "mean_absolute_difference_in_changes_between_members_as_percent_of_their_mean_size": 0.0}, "PBEsol against r²SCAN+rVV10": {"on_each_member's_sign": {"agree": 7, "disagree": 0}, "on_each_pair's_order": {"agree": 15, "disagree": 0, "too_close_to_tell": 6}, "mean_difference": -0.444, "mean_absolute_difference_as_percent_of_the_mean_size": 16.1, "mean_absolute_difference_in_changes_between_members_as_percent_of_their_mean_size": 4.7}, "LDA against r²SCAN+rVV10": {"on_each_member's_sign": {"agree": 7, "disagree": 0}, "on_each_pair's_order": {"agree": 15, "disagree": 0, "too_close_to_tell": 6}, "mean_difference": -0.229, "mean_absolute_difference_as_percent_of_the_mean_size": 8.3, "mean_absolute_difference_in_changes_between_members_as_percent_of_their_mean_size": 6.3}, "HSE06 against r²SCAN+rVV10": {"on_each_member's_sign": {"agree": 7, "disagree": 0}, "on_each_pair's_order": {"agree": 15, "disagree": 0, "too_close_to_tell": 6}, "mean_difference": 0.83, "mean_absolute_difference_as_percent_of_the_mean_size": 30.0, "mean_absolute_difference_in_changes_between_members_as_percent_of_their_mean_size": 4.7}}}, {"quantity": "the barrier to uniform reversal by the layered hexagonal structure, in meV per formula unit", "methods_and_checks": ["DFT, from structures that the learned potential PET-MAD proposed. Each semilocal functional has its own relaxations, and any other method is a single point on those of r²SCAN+rVV10. A barrier is its top over the starting state, so it leaves out the larger climb from any lower structure on the way. Barriers have no measured values. The nearest checks against measurements follow, for r²SCAN+rVV10. The steepest slope of a uniform reversal's energy against its polarisation, in stress-free cells, against alloy films' coercive fields: 4.0 times as large on 9 values (mark 50%). This missed our marks. In clamped AlScN it's 6 times. Films switch by nuclei and moving walls. That slope's relative changes, against those of coercive fields: the changes are 39% off; 12 of 14 go the right way. This met our marks."], "members": [{"member": "in quasi-random arrangement 1", "r²SCAN+rVV10": 268.2, "r²SCAN": 278.8, "PBEsol": 248.3, "LDA": 252.1, "HSE06": 276.1}, {"member": "in quasi-random arrangement 2", "r²SCAN+rVV10": 265.8, "r²SCAN": 276.5, "PBEsol": 246.1, "LDA": 249.9, "HSE06": 274.0}, {"member": "in quasi-random arrangement 3", "r²SCAN+rVV10": 264.7, "r²SCAN": 275.4, "PBEsol": 246.2, "LDA": 249.9, "HSE06": 272.8}, {"member": "in quasi-random arrangement 4", "r²SCAN+rVV10": 267.9, "r²SCAN": 278.6, "PBEsol": 248.6, "LDA": 252.4, "HSE06": 275.7}, {"member": "filling adjacent basal planes in turn", "r²SCAN+rVV10": 311.5, "r²SCAN": 324.2, "PBEsol": 292.6, "LDA": 299.2, "HSE06": 319.2}, {"member": "confined to every second basal plane", "r²SCAN+rVV10": 283.9, "r²SCAN": 295.6, "PBEsol": 265.3, "LDA": 269.9, "HSE06": 291.1}, {"member": "filling whole columns along c", "r²SCAN+rVV10": 278.2, "r²SCAN": 289.2, "PBEsol": 257.4, "LDA": 262.0, "HSE06": 285.9}], "agreement": {"margin": 2.0, "all methods": {"on_each_member's_sign": {"agree": 7, "disagree": 0}, "on_each_pair's_order": {"agree": 18, "disagree": 0, "too_close_to_tell": 3}}, "r²SCAN against r²SCAN+rVV10": {"on_each_member's_sign": {"agree": 7, "disagree": 0}, "on_each_pair's_order": {"agree": 19, "disagree": 0, "too_close_to_tell": 2}, "mean_difference": 11.2, "mean_absolute_difference_as_percent_of_the_mean_size": 4.0, "mean_absolute_difference_in_changes_between_members_as_percent_of_their_mean_size": 4.6}, "PBEsol against r²SCAN+rVV10": {"on_each_member's_sign": {"agree": 7, "disagree": 0}, "on_each_pair's_order": {"agree": 19, "disagree": 0, "too_close_to_tell": 2}, "mean_difference": -19.4, "mean_absolute_difference_as_percent_of_the_mean_size": 7.0, "mean_absolute_difference_in_changes_between_members_as_percent_of_their_mean_size": 5.5}, "LDA against r²SCAN+rVV10": {"on_each_member's_sign": {"agree": 7, "disagree": 0}, "on_each_pair's_order": {"agree": 19, "disagree": 0, "too_close_to_tell": 2}, "mean_difference": -15.0, "mean_absolute_difference_as_percent_of_the_mean_size": 5.4, "mean_absolute_difference_in_changes_between_members_as_percent_of_their_mean_size": 9.1}, "HSE06 against r²SCAN+rVV10": {"on_each_member's_sign": {"agree": 7, "disagree": 0}, "on_each_pair's_order": {"agree": 18, "disagree": 0, "too_close_to_tell": 3}, "mean_difference": 7.8, "mean_absolute_difference_as_percent_of_the_mean_size": 2.8, "mean_absolute_difference_in_changes_between_members_as_percent_of_their_mean_size": 2.1}}}, {"quantity": "the barrier on the lowest free path found, in meV per formula unit", "methods_and_checks": ["DFT, from structures that the learned potential PET-MAD proposed. Each semilocal functional has its own relaxations, and any other method is a single point on those of r²SCAN+rVV10. A barrier is its top over the starting state, so it leaves out the larger climb from any lower structure on the way. On a free path the rows of atoms needn't reverse in step, so its barrier depends on the cell's size. The main method is r²SCAN+rVV10. The other methods have only the saddle that is highest in the main one. Barriers have no measured values. The nearest checks against measurements follow, for r²SCAN+rVV10. The steepest slope of a uniform reversal's energy against its polarisation, in stress-free cells, against alloy films' coercive fields: 4.0 times as large on 9 values (mark 50%). This missed our marks. In clamped AlScN it's 6 times. Films switch by nuclei and moving walls. That slope's relative changes, against those of coercive fields: the changes are 39% off; 12 of 14 go the right way. This met our marks."], "members": [{"member": "in quasi-random arrangement 1", "r²SCAN+rVV10": 95.4, "r²SCAN": 90.7, "PBEsol": 88.7, "LDA": 94.4, "HSE06": 88.1}, {"member": "in quasi-random arrangement 2", "r²SCAN+rVV10": 93.9, "r²SCAN": 89.3, "PBEsol": 87.6, "LDA": 92.9, "HSE06": 86.4}, {"member": "in quasi-random arrangement 3", "r²SCAN+rVV10": 93.8, "r²SCAN": 88.3, "PBEsol": 87.8, "LDA": 94.4, "HSE06": 85.2}, {"member": "in quasi-random arrangement 4", "r²SCAN+rVV10": 89.8, "r²SCAN": 84.9, "PBEsol": 84.2, "LDA": 89.7, "HSE06": 82.0}, {"member": "filling adjacent basal planes in turn", "r²SCAN+rVV10": 86.9, "r²SCAN": 81.5, "PBEsol": 79.3, "LDA": 84.6, "HSE06": 78.4}, {"member": "confined to every second basal plane", "r²SCAN+rVV10": 94.1, "r²SCAN": 88.9, "PBEsol": 87.4, "LDA": 93.2, "HSE06": 85.7}, {"member": "filling whole columns along c", "r²SCAN+rVV10": 98.5, "r²SCAN": 93.1, "PBEsol": 91.5, "LDA": 97.9, "HSE06": 89.9}], "agreement": {"margin": 2.0, "all methods": {"on_each_member's_sign": {"agree": 7, "disagree": 0}, "on_each_pair's_order": {"agree": 14, "disagree": 0, "too_close_to_tell": 7}}, "r²SCAN against r²SCAN+rVV10": {"on_each_member's_sign": {"agree": 7, "disagree": 0}, "on_each_pair's_order": {"agree": 15, "disagree": 0, "too_close_to_tell": 6}, "mean_difference": -5.1, "mean_absolute_difference_as_percent_of_the_mean_size": 5.5, "mean_absolute_difference_in_changes_between_members_as_percent_of_their_mean_size": 9.9}, "PBEsol against r²SCAN+rVV10": {"on_each_member's_sign": {"agree": 7, "disagree": 0}, "on_each_pair's_order": {"agree": 15, "disagree": 0, "too_close_to_tell": 6}, "mean_difference": -6.56, "mean_absolute_difference_as_percent_of_the_mean_size": 7.0, "mean_absolute_difference_in_changes_between_members_as_percent_of_their_mean_size": 18.1}, "LDA against r²SCAN+rVV10": {"on_each_member's_sign": {"agree": 7, "disagree": 0}, "on_each_pair's_order": {"agree": 15, "disagree": 0, "too_close_to_tell": 6}, "mean_difference": -0.757, "mean_absolute_difference_as_percent_of_the_mean_size": 1.0, "mean_absolute_difference_in_changes_between_members_as_percent_of_their_mean_size": 23.5}, "HSE06 against r²SCAN+rVV10": {"on_each_member's_sign": {"agree": 7, "disagree": 0}, "on_each_pair's_order": {"agree": 14, "disagree": 0, "too_close_to_tell": 7}, "mean_difference": -8.1, "mean_absolute_difference_as_percent_of_the_mean_size": 8.7, "mean_absolute_difference_in_changes_between_members_as_percent_of_their_mean_size": 14.7}}}, {"quantity": "the polarisation that reverses by the layered hexagonal structure, in μC/cm²", "methods_and_checks": ["DFT, from structures that the learned potential PET-MAD proposed. Each semilocal functional has its own relaxations, and any other method is a single point on those of r²SCAN+rVV10. The nearest checks against measurements follow, for r²SCAN+rVV10. The polarisation, against the remanent one of AlScN, AlBN, AlYN, AlGdN, GaScN and ZnMgO films: 7% off on 15 values (mark 10%); the changes are 37% off; 6 of 6 go the right way. This met our marks."], "members": [{"member": "in quasi-random arrangement 1", "r²SCAN+rVV10": 121.4, "r²SCAN": 121.1, "PBEsol": 121.5, "LDA": 123.7}, {"member": "in quasi-random arrangement 2", "r²SCAN+rVV10": 121.3, "r²SCAN": 121.1, "PBEsol": 121.5, "LDA": 123.7}, {"member": "in quasi-random arrangement 3", "r²SCAN+rVV10": 121.8, "r²SCAN": 121.6, "PBEsol": 122.0, "LDA": 124.2}, {"member": "in quasi-random arrangement 4", "r²SCAN+rVV10": 121.5, "r²SCAN": 121.2, "PBEsol": 121.6, "LDA": 123.8}, {"member": "filling adjacent basal planes in turn", "r²SCAN+rVV10": 124.1, "r²SCAN": 123.6, "PBEsol": 123.7, "LDA": 126.2}, {"member": "confined to every second basal plane", "r²SCAN+rVV10": 122.1, "r²SCAN": 121.8, "PBEsol": 122.0, "LDA": 124.3}, {"member": "filling whole columns along c", "r²SCAN+rVV10": 121.0, "r²SCAN": 120.7, "PBEsol": 121.0, "LDA": 123.2}], "agreement": {"margin": 0.3, "all methods": {"on_each_member's_sign": {"agree": 7, "disagree": 0}, "on_each_pair's_order": {"agree": 15, "disagree": 0, "too_close_to_tell": 6}}, "r²SCAN against r²SCAN+rVV10": {"on_each_member's_sign": {"agree": 7, "disagree": 0}, "on_each_pair's_order": {"agree": 15, "disagree": 0, "too_close_to_tell": 6}, "mean_difference": -0.3, "mean_absolute_difference_as_percent_of_the_mean_size": 0.2, "mean_absolute_difference_in_changes_between_members_as_percent_of_their_mean_size": 9.7}, "PBEsol against r²SCAN+rVV10": {"on_each_member's_sign": {"agree": 7, "disagree": 0}, "on_each_pair's_order": {"agree": 15, "disagree": 0, "too_close_to_tell": 6}, "mean_difference": 0.0143, "mean_absolute_difference_as_percent_of_the_mean_size": 0.1, "mean_absolute_difference_in_changes_between_members_as_percent_of_their_mean_size": 22.1}, "LDA against r²SCAN+rVV10": {"on_each_member's_sign": {"agree": 7, "disagree": 0}, "on_each_pair's_order": {"agree": 15, "disagree": 0, "too_close_to_tell": 6}, "mean_difference": 2.27, "mean_absolute_difference_as_percent_of_the_mean_size": 1.9, "mean_absolute_difference_in_changes_between_members_as_percent_of_their_mean_size": 12.4}}}]}